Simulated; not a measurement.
{"formula": "B2CS", "space_group": "I-42d", "property": "band gap", "method": {"name": "HSE06, without phonons or spin–orbit coupling, but for the values that name the coupling", "program": "dft", "known_error": "In our tests on 150 semiconductors to which it gave 1 to 4 eV, HSE06 missed the measured gap by 0.3 eV on average, and was up to about 1 eV too narrow in ionic ones."}, "values": {"band_gap_eV": 2.22, "gap_type": "direct", "valence_top_at": "Γ", "conduction_bottom_at": "Γ", "least_direct_gap_eV": 2.22, "band_gap_with_spin_orbit_eV": 2.21}, "structure": {"cell": {"a": 4.149, "c": 8.201}, "sites": [["B", "8d", 0.1853, 0.25, 0.125], ["C", "4a", 0, 0, 0], ["S", "4b", 0, 0, 0.5]], "relaxed_in": "r²SCAN", "starting_structure": "a calculated one from the Alexandria database"}, "ground_state": {"method": "r²SCAN", "program": "dft", "energy_above_hull_meV_per_atom": 75, "band_gap_eV": 1.62, "magnetic_order": "none"}, "notes_on_the_results": {"notes": ["The gap with spin–orbit coupling is HSE06's, less the 0.01 eV that the coupling takes from the gap in r²SCAN on this structure."]}, "run_times": {"this_property": ["HSE06 single point with band energies (8 atoms, 147 k-points, bands at 1 k-point): 6 s on 16 vCPUs (AMD EPYC).", "r²SCAN+SOC single point with band energies (8 atoms, 128 k-points, with a search for the band edges over many further k-points): 11 s on 16 vCPUs (AMD EPYC).", "Together these used 4.5 vCPU-minutes.", "Of these, the runs added for a study of the band edges with spin–orbit coupling (methods run: r²SCAN+SOC) used 2.9 vCPU-minutes.", "A calculation may also rest on runs that weren't added for it."]}}